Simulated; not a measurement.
{"formula": "Na2ThSnTe4", "space_group": "P2/m", "property": "band gap", "method": {"name": "HSE06, without phonons or spin–orbit coupling, but for the values that name the coupling", "program": "dft", "known_error": "In our tests on 150 semiconductors to which it gave 1 to 4 eV, HSE06 missed the measured gap by 0.3 eV on average, and was up to about 1 eV too narrow in ionic ones."}, "notes": ["The change that spin–orbit coupling makes to the gap is from HSE06 made self-consistent with it.", "Coordinates of k are in the reciprocal axes of the conventional cell."], "structure": {"cell": {"a": 7.737, "b": 4.533, "c": 7.918, "beta": 109.13}, "sites": [["Na", "1a", 0, 0, 0], ["Na", "1f", 0, 0.5, 0.5], ["Th", "1e", 0.5, 0.5, 0], ["Sn", "1g", 0.5, 0, 0.5], ["Te", "2m", 0.2604, 0, 0.7558], ["Te", "2n", 0.2614, 0.5, 0.2478]], "relaxed_in": "r²SCAN+rVV10", "starting_structure": "a calculated one from the Alexandria database"}, "values": {"band_gap_eV": 1.14, "gap_type": "indirect", "valence_top_at": "zone-boundary point k = (0, 0.5, 0)", "conduction_bottom_at": "Γ", "least_direct_gap_eV": 1.32, "least_direct_gap_at": "zone-boundary point k = (0.5, 0, −0.5)", "band_gap_with_spin_orbit_eV": 1.1, "least_direct_gap_with_spin_orbit_eV": 1.28}, "ground_state": {"method": "r²SCAN+rVV10", "program": "dft", "energy_above_hull_meV_per_atom": 18, "band_gap_eV": 0.96, "band_gap_with_spin_orbit_eV": 0.93, "magnetic_order": "none"}, "run_times": {"this_property": ["HSE06 single point with band energies, 2 runs (8 atoms): 6 s (18 k-points, bands at 2 k-points) and 10 s (54 k-points, bands at 6 k-points) on 16 vCPUs (AMD EPYC).", "HSE06+SOC single point with band energies (8 atoms, 18 k-points, bands at 2 k-points): 1.9 min on 16 vCPUs (Intel Xeon).", "Together these used 34 vCPU-minutes."]}}